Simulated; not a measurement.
{"formula": "La6CoNi2", "space_group": "P2_1/c", "property": "plasma frequency and Fermi velocity", "method": {"name": "r²SCAN", "program": "The DFT code and BoltzTraP2 26.3.1", "known_error": "In our tests on 28 metals, its plasma frequencies missed the measured ones by 13% in the median and were mostly too high, most of all in the magnets Fe and FeSn, at 1.7 and 2.6 times the measured."}, "notes": ["BoltzTraP2 interpolated the bands from 2286 irreducible k-points. The sums over the Fermi surface are at 300 K, without spin–orbit coupling. The plasma frequency is Drude's, unscreened. All electrons are taken to have one mean free path λ, which isn't calculated. Correlations that make electrons heavier are left out.", "The remaining notes are on the crystal's structure and ground state.", "r²SCAN puts the magnetic metals Cr, Fe and Co too low in energy beside many of their compounds, so one that has been made can seem unstable, most of all where that element is among its competing phases."], "values": {"plasma_frequency_eV": 1.87, "rms_fermi_velocity_1e5_m_per_s": 1.97, "resistivity_times_mean_free_path_1e-16_ohm_m2": 30.5, "lowest_plasma_frequency_eV": 1.67, "highest_plasma_frequency_eV": 2.0, "resistivity_times_mean_free_path_along_best_axis_1e-16_ohm_m2": 26.7, "resistivity_times_mean_free_path_along_worst_axis_1e-16_ohm_m2": 36.0}, "structure": {"cell": {"a": 6.766, "b": 7.267, "c": 12.271, "beta": 120.55}, "sites": [["La", "4e", 0.0929, 0.0581, 0.2505], ["La", "4e", 0.2639, 0.6837, 0.0856], ["La", "4e", 0.3806, 0.1759, 0.0683], ["Co", "2a", 0, 0, 0], ["Ni", "4e", 0.3234, 0.107, 0.7753]], "relaxed_in": "r²SCAN", "starting_structure": "a calculated one from the Alexandria database"}, "ground_state": {"method": "r²SCAN", "program": "dft", "energy_above_hull_meV_per_atom": 57, "magnetic_order": "none"}, "notes_on_the_results": {"notes": ["The plasma frequency is 2.00 eV at 10° from [10−1], 1.94 along b and 1.67 at 27° from [101], with a root mean square of 1.87. On their own k-mesh, these sums have 1.00 states per eV and atom at the Fermi level.", "The resistivity times λ is 26.7 × 10⁻¹⁶ Ω m² at 6° from [10−1], 30.2 along b and 36.0 at 26° from the normal to the bc plane, with a harmonic mean of 30.5."]}, "run_times": {"this_property": ["r²SCAN single point with band energies, 12 runs (18 atoms, 90 k-points): from 32 s (bands at 48 k-points) to 3.3 min (bands at 762 k-points) on 16 vCPUs (Intel Xeon), summing to 20 min.", "BoltzTraP2, band interpolation and Boltzmann transport, 5 runs (18 atoms): from 2 s (13 bands, 48 irreducible k-points) to 26 s (14 bands, 2,286 irreducible k-points) on 4 vCPUs (AMD EPYC), summing to 39 s.", "Together these used 5.5 vCPU-hours."]}}